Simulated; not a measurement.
{"formula": "KCr3O8", "space_group": "C2/m", "property": "refractive index and optical absorption", "method": {"name": "r²SCAN+U by independent particles, moved to HSE06's gap, without excitons, local fields, phonons or spin–orbit coupling", "program": "dft", "known_error": "We have no test on magnets, and in our tests on 54 other crystals with direct gaps over 1.2 eV, it missed the refractive index measured below the gap by 3% on average."}, "notes": ["In a magnet one shift for all transitions is crude, and those within an ion's own shell, which colour many such crystals, are missing.", "The onsets share the error of HSE06's gap. In our tests on 44 magnetic insulators of 3d metals, HSE06 missed the measured gap, mostly an edge of absorption, by 0.7 eV on average, and was usually too wide.", "The remaining notes are on the crystal's structure and ground state.", "In our tests on oxides, the gap in r²SCAN with a U missed measured ones by 0.5 eV on average, and was about as often too wide as too narrow.", "r²SCAN+U can choose the wrong magnetic order, or give one to a crystal that really has none."], "structure": {"cell": {"a": 8.557, "b": 5.449, "c": 7.655, "beta": 95.12}, "sites": [["K", "2a", 0, 0, 0], ["Cr", "2c", 0, 0, 0.5], ["Cr", "4i", 0.374, 0, 0.7043], ["O", "4i", 0.2258, 0, 0.5537], ["O", "4i", 0.3167, 0, 0.897], ["O", "8j", 0.0179, 0.2489, 0.3183]], "relaxed_in": "r²SCAN+U (U = 1 eV on Cr)", "starting_structure": "a measured one from the Crystallography Open Database"}, "values": {"refractive_index_at_long_wavelengths": 2.1, "electronic_permittivity": 4.4, "refractive_index_at_589_nm": 2.22, "refractive_index_at_589_nm_by_polarisation": {"at 17° from c": 2.17, "at 24° from a": 2.23, "nearly perpendicular to the ac plane": 2.26}, "birefringence_at_long_wavelengths": 0.047, "birefringence_at_589_nm": 0.088, "abbe_number": 11, "onset_of_direct_absorption_at_1_per_μm_eV": 3.25, "onset_above_band_gap_eV": 0.12, "onset_of_direct_absorption_at_10_per_μm_eV": 3.35, "direct_absorption_at_589_nm_per_μm": 0, "efficiency_of_an_ideal_solar_cell_0.5_μm_thick_by_direct_absorption_percent": 2.4}, "ground_state": {"method": "r²SCAN+U", "program": "dft", "energy_above_hull_meV_per_atom": 0, "magnetic_order": "antiferromagnetic"}, "notes_on_the_results": {"notes": ["Every transition is moved up by 1.22 eV, which makes the least direct gap 3.25 eV, as in HSE06. The band gap in HSE06 is 3.13 eV, and without phonons nothing is absorbed between the two.", "The transition across r²SCAN+U's least direct gap is forbidden or nearly so: its Kane energy 2|p|²/m is under 0.01 eV. The first transition at that point whose mean Kane energy is 1 eV or more lies 2.08 eV higher. But absorption is strong just above that gap, so the transition across the least direct gap doesn't describe the edge.", "The polarisations' onsets lie close together: their spread, from where one reaches 1 per μm to where all do, is 0.02 eV.", "Up to 10 eV, the mean ε₂, smoothed, has peaks of 3.3 at 3.6 eV, 5.4 at 5.0 eV, 5.3 at 5.8 eV and 3.9 at 8.3 eV.", "Sunlight (AM1.5G) offers 1.2 mA/cm² above the band gap of 3.13 eV, of which a film 500 nm thick on a mirror, with no reflection at its front, absorbs 0.9 by direct transitions. With only the radiative loss of a perfect absorber with that gap, a film's efficiency would be 2.4%."]}, "run_times": {"this_property": ["HSE06 single point with band energies (24 atoms, 24 k-points, bands at 8 k-points, spin-polarised): 77 s on 16 vCPUs (AMD EPYC).", "r²SCAN+U single point with independent-particle optics, 2 runs (24 atoms, 120 k-points, spin-polarised): 52 s (1 k-point for the optics, 65 empty bands) and 32 min (105 empty bands) on 16 vCPUs (AMD EPYC).", "Together these used 9.1 vCPU-hours."]}}